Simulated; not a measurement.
{"material": "I4/mmm TaNi₂(110) on Im-3m Ta(110)", "family": "joints between two conductors", "design": {"substrate": "Ta", "film": "TaNi2", "fit": 1}, "method": "One abrupt interface between two stoichiometric slabs in vacuum, at 0 K, with the film strained to the substrate. Indices are on the axes of each space group's standard setting. Each crystal was relaxed beforehand in r²SCAN+rVV10 in VASP. The learned potential PET-MAD ranked its faces and endings, and with D3 chose the arrangement, and but for magnetic metals and some other magnets set the film's thinning and inner displacements and each slab's far face, which DFT holds as they are. r²SCAN+rVV10 in our DFT code (PAW, 480 eV, dipole correction) relaxed up to 6 Å on each side of the interface, and the same atoms of each slab alone, for up to three pairs of endings. The values are those of the pair with the highest work of separation less the cost of its two cuts, which is the potential's less what the bare slabs gain in DFT.", "check_against_measurements": {"summary": "The works were compared with published values for 30 pairs. The 6 pairs of solid elements, whose values rest on estimated surface energies, were 0.27 J/m² off (root mean square), but the 24 of a metal on a carbide, nitride or boride, mostly measured as liquid drops and then raised by 28% (the median by which the solid metals' calculated surface energies exceed their liquids' measured surface tensions), were 1.3 J/m² too high on average, and their differences hardly beat predicting none (1.15 against 1.26 J/m²). The work functions of 41 faces, nearly all of elements, were 0.31 eV off, and 0.11 eV too low on average. Works between other compounds, and the distance, are unchecked. About a fifth of the library was added after this comparison: most of its magnets, ordered alloys and semimetals, every crystal of over 24 atoms, and those with Pr, Nd or a noble gas.", "properties": {"work of separation": {"bar": "missed, with an error in a change of 1.18 J/m², against a bar of 0.45 and 1.44 for predicting no change", "least_change_taken_as_resolved": "1.45 J/m²"}, "contact potential": {"bar": "missed, with an error in a change of 0.41 eV, against a bar of 0.30 and 0.82 for predicting no change", "least_change_taken_as_resolved": "0.45 eV"}}}, "warnings": ["Nothing tests how far the two crystals would react in time, or whether this interface could be grown. Other faces, endings or oxygen contents can give very different values."], "substrate": {"formula": "Ta", "space_group": "Im-3m", "lattice_lengths_A": [3.294, 3.294, 3.294], "face": "(110)", "cells_in_the_ending": 1, "outer_planes_before_relaxing": "Ta, Ta at 2.3 Å", "bare_work_function_eV": 4.95}, "film": {"formula": "TaNi2", "space_group": "I4/mmm", "lattice_lengths_A": [3.135, 3.135, 7.807], "face": "(110)", "cells_in_the_ending": 1, "outer_planes_before_relaxing": "TaNi₂, TaNi₂ at 2.2 Å", "on_the_relaxed_bare_face": "each element's outermost atom lies at a depth of 0.0 Å for Ta and 0.1 Å for Ni", "note": "The lattice lengths are the unstrained crystal's, and the bare levels the strained film's.", "bare_work_function_eV": 4.85}, "fit": "3 cells of TaNi₂(110) on 7 of Ta(110), with [1-1-1] along [1-10], in 53.7 Å² and 89 atoms; the film is strained by +3.9% and −0.4% in the plane and −1.0% along its normal", "values": {"work_of_separation_J_per_m2": 4.89, "shortest_distance_across_A": 2.58, "contact_potential_eV": -0.11}, "standard_errors": {}, "definitions": {"work_of_separation_J_per_m2": "The energy to part the interface into two relaxed slabs, with the film still strained.", "shortest_distance_across_A": "The shortest distance between an atom of the substrate and one of the film.", "contact_potential_eV": "The film's work function less the substrate's, on the bare faces that join."}, "search": ["the learned potential PET-MAD, with D3's dispersion, relaxed 32 placings, and has a work of separation of 5.07 J/m² for this one", "TaNi₂ ends, before relaxing and in one cell of its face, in TaNi₂, TaNi₂ at 2.2 Å"], "other_endings": [], "bonding": "shortest distance across 2.58 Å (Ni–Ta, the film's atom first); contacts within 1.17 times their covalent radii and 0.7 Å of both atoms' shortest: Ni–Ta 29.8 per nm² at 2.58–3.22 Å, Ta–Ta 13.0 per nm² at 2.75–3.05 Å", "structure": {"cell_A": [[-3.804, 2.69, 0.0], [-8.558, -8.069, 0.0], [0.0, 0.0, 35.84]], "symbols": "Ta Ta Ta Ta Ta Ta Ta Ta Ta Ta Ta Ta Ta Ta Ta Ta Ta Ta Ta Ta Ta Ta Ta Ta Ta Ta Ta Ta Ta Ta Ta Ta Ta Ta Ta Ta Ni Ni Ta Ni Ni Ta Ni Ni Ta Ni Ni Ta Ni Ni Ta Ni Ni Ta Ni Ni Ta Ni Ni Ta Ni Ni Ta Ni Ni Ta Ni Ni Ta Ni Ni Ta Ni Ni Ta Ni Ni Ta Ni Ni Ta Ni Ni Ta Ni Ni Ta Ni Ni", "substrate_atoms": 35, "positions_from_the_learned_potential_A": [[-9.51, -5.38, 6.74], [-8.56, -4.04, 8.94], [-9.51, -5.38, 11.31], [-8.55, -4.04, 13.64], [-9.54, -5.38, 15.95], [-6.66, -5.38, 6.74], [-5.71, -4.04, 8.94], [-6.66, -5.38, 11.31], [-5.7, -4.04, 13.64], [-6.73, -5.33, 15.93], [-7.61, -2.69, 6.74], [-6.66, -1.35, 8.94], [-7.61, -2.69, 11.31], [-6.66, -1.35, 13.64], [-7.6, -2.67, 15.96], [-4.75, -2.69, 6.74], [-3.8, -1.35, 8.94], [-4.75, -2.69, 11.31], [-3.79, -1.34, 13.64], [-4.71, -2.74, 15.91], [-5.7, -0.0, 6.74], [-4.75, 1.34, 8.94], [-5.71, -0.0, 11.31], [-4.75, 1.35, 13.64], [-5.66, -0.0, 15.92], [-2.85, -0.0, 6.74], [-1.9, 1.34, 8.94], [-2.85, -0.0, 11.31], [-1.91, 1.34, 13.65], [-2.86, -0.03, 15.99], [-3.8, 2.69, 6.74], [-7.61, -6.72, 8.94], [-0.0, 0.0, 11.31], [-7.61, -6.73, 13.65], [-12.31, -5.39, 15.96], [-3.06, -0.59, 29.1], [-4.23, 1.82, 29.05], [-10.12, -6.59, 29.05], [-1.0, 0.3, 26.96], [-10.74, -5.35, 26.97], [-3.63, 0.58, 26.97], [-3.05, -0.59, 24.77], [-4.22, 1.8, 24.77], [-10.13, -6.57, 24.77], [-1.08, 0.25, 22.6], [-10.89, -5.45, 22.6], [-3.81, 0.53, 22.6], [-3.06, -0.53, 20.42], [-4.04, 1.86, 20.44], [-9.96, -6.46, 20.47], [-1.24, 0.23, 18.36], [-10.93, -5.54, 18.27], [-4.02, 0.59, 18.21], [-7.18, -2.38, 29.1], [-4.55, -2.66, 29.05], [-5.68, -0.31, 29.05], [-5.12, -1.49, 26.96], [-2.49, -1.77, 26.97], [-7.75, -1.21, 26.97], [-7.17, -2.38, 24.77], [-4.53, -2.68, 24.77], [-5.69, -0.29, 24.77], [-5.2, -1.53, 22.59], [-2.64, -1.86, 22.58], [-7.93, -1.26, 22.58], [-7.15, -2.36, 20.43], [-4.41, -2.63, 20.4], [-5.61, -0.18, 20.4], [-5.35, -1.53, 18.3], [-2.85, -1.83, 18.19], [-7.95, -1.32, 18.24], [-7.49, -6.86, 29.1], [-8.67, -4.45, 29.05], [-6.0, -4.79, 29.05], [-9.24, -3.28, 26.96], [-6.61, -3.56, 26.97], [-8.07, -5.7, 26.97], [-7.49, -6.87, 24.77], [-8.65, -4.47, 24.77], [-6.01, -4.78, 24.77], [-9.31, -3.34, 22.59], [-6.75, -3.66, 22.59], [-8.24, -5.75, 22.59], [-7.44, -6.85, 20.42], [-8.45, -4.45, 20.4], [-5.86, -4.71, 20.42], [-9.31, -3.45, 18.29], [-6.71, -3.72, 18.22], [-8.22, -5.83, 18.18]], "relaxed_positions_A": [[-9.51, -5.38, 6.74], [-8.56, -4.04, 8.94], [-9.51, -5.38, 11.31], [-8.55, -4.04, 13.6], [-9.55, -5.39, 15.94], [-6.66, -5.38, 6.74], [-5.71, -4.04, 8.94], [-6.66, -5.38, 11.31], [-5.71, -4.04, 13.59], [-6.72, -5.33, 15.91], [-7.61, -2.69, 6.74], [-6.66, -1.35, 8.94], [-7.61, -2.69, 11.31], [-6.65, -1.35, 13.59], [-7.59, -2.66, 15.94], [-4.75, -2.69, 6.74], [-3.8, -1.35, 8.94], [-4.75, -2.69, 11.31], [-3.78, -1.35, 13.59], [-4.71, -2.73, 15.87], [-5.7, -0.0, 6.74], [-4.75, 1.34, 8.94], [-5.71, 0.0, 11.31], [-4.73, 1.34, 13.6], [-5.66, -0.0, 15.89], [-2.85, -0.0, 6.74], [-1.9, 1.34, 8.94], [-2.85, 0.0, 11.31], [-1.9, 1.35, 13.6], [-2.85, -0.04, 15.97], [-3.8, 2.69, 6.74], [-7.61, -6.72, 8.94], [0.0, 0.0, 11.31], [-7.61, -6.73, 13.6], [-12.31, -5.4, 15.93], [-3.11, -0.61, 29.14], [-4.29, 1.8, 29.08], [-10.17, -6.6, 29.08], [-1.06, 0.29, 26.99], [-10.79, -5.37, 27.0], [-3.69, 0.56, 27.0], [-3.11, -0.61, 24.8], [-4.27, 1.79, 24.8], [-10.19, -6.59, 24.8], [-1.09, 0.26, 22.62], [-10.86, -5.42, 22.63], [-3.78, 0.55, 22.63], [-3.12, -0.55, 20.43], [-4.12, 1.84, 20.45], [-10.06, -6.51, 20.47], [-1.23, 0.27, 18.35], [-10.92, -5.53, 18.26], [-4.01, 0.62, 18.18], [-7.23, -2.4, 29.14], [-4.6, -2.68, 29.08], [-5.74, -0.33, 29.08], [-5.18, -1.51, 26.99], [-2.55, -1.79, 27.0], [-7.81, -1.23, 27.0], [-7.23, -2.4, 24.8], [-4.59, -2.7, 24.8], [-5.75, -0.31, 24.8], [-5.21, -1.52, 22.61], [-2.62, -1.83, 22.61], [-7.89, -1.24, 22.61], [-7.2, -2.38, 20.44], [-4.51, -2.65, 20.41], [-5.69, -0.21, 20.4], [-5.34, -1.52, 18.29], [-2.81, -1.81, 18.18], [-7.94, -1.3, 18.22], [-7.55, -6.88, 29.14], [-8.72, -4.47, 29.08], [-6.05, -4.81, 29.08], [-9.3, -3.3, 26.99], [-6.67, -3.58, 27.0], [-8.13, -5.71, 27.0], [-7.55, -6.88, 24.8], [-8.71, -4.49, 24.8], [-6.07, -4.79, 24.8], [-9.32, -3.33, 22.61], [-6.72, -3.63, 22.61], [-8.21, -5.73, 22.62], [-7.49, -6.87, 20.44], [-8.54, -4.48, 20.42], [-5.93, -4.76, 20.42], [-9.3, -3.46, 18.29], [-6.69, -3.72, 18.18], [-8.2, -5.8, 18.17]], "largest_force_eV_per_A": 0.028}, "run_times": ["structure search with the learned potential PET-MAD and D3 (89 atoms): 86 s on 16 vCPUs (Intel Xeon).", "r²SCAN+rVV10 relaxation of a slab in our DFT code, 3 runs (35 to 89 atoms): 91 to 260 s each on 16 vCPUs (Intel Xeon).", "r²SCAN+rVV10 single point of a slab in our DFT code, 3 runs (35 to 89 atoms): 87 to 324 s each on 16 vCPUs (AMD EPYC, Intel Xeon)."]}